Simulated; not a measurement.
{"formula": "Rb2KGaF6", "space_group": "Fm-3m", "property": "elastic stiffness", "method": {"name": "r²SCAN, from the stresses under strains of about 1% with the atoms relaxed, at 0 K", "program": "dft", "known_error": "In our tests of r²SCAN on semiconductors and insulators without moments, the bulk modulus was typically 6% from the measured one (167 crystals), and the shear modulus 4%, mostly too high (57)."}, "notes": ["The constants are the independent ones, in Voigt's notation.", "The first three moduli are a polycrystal's, as Hill's means of Reuss's and Voigt's bounds, and they give the sound speeds and the Debye temperature. The hydrostatic bulk modulus is a single crystal's, in the limit of zero pressure. The minimum conductivity is Cahill's estimate of what vibrations alone would carry in the same solid fully disordered, at high temperature, and isn't the crystal's.", "An elastically stable crystal can still have unstable vibrations.", "The remaining notes are on the crystal's structure and ground state.", "The gap of a halide in r²SCAN is typically 25 to 35% too narrow, by our tests."], "caution": "Some of these results are doubtful; see the notes after them.", "structure": {"cell": {"a": 8.79}, "sites": [["Rb", "8c", 0.25, 0.25, 0.25], ["K", "4a", 0, 0, 0], ["Ga", "4b", 0.5, 0.5, 0.5], ["F", "24e", 0.2843, 0, 0]], "relaxed_in": "r²SCAN", "starting_structure": "a calculated one from the Materials Project"}, "values": {"bulk_modulus_GPa": 43.4, "shear_modulus_GPa": 19.2, "young_modulus_GPa": 50.1, "poisson_ratio": 0.31, "elastically_stable": true, "elastic_constants_GPa": {"C11": 93.3, "C12": 18.5, "C44": 11.8}, "density_g_per_cm3": 3.85, "hydrostatic_bulk_modulus_GPa": 43.4, "bulk_modulus_bounds_GPa": [43.4, 43.4], "shear_modulus_bounds_GPa": [16.3, 22.0], "universal_anisotropy_index": 1.8, "bulk_over_shear_modulus": 2.27, "young_moduli_along_x_y_z_GPa": [87.2, 87.2, 87.2], "linear_compressibilities_along_x_y_z_per_TPa": [7.67, 7.67, 7.67], "longitudinal_sound_speed_km_per_s": 4.23, "transverse_sound_speed_km_per_s": 2.23, "mean_sound_speed_km_per_s": 2.49, "debye_temperature_K": 289, "minimum_lattice_thermal_conductivity_W_per_m_K": 0.73}, "ground_state": {"method": "r²SCAN", "program": "dft", "energy_above_hull_meV_per_atom": 0, "magnetic_order": "none"}, "notes_on_the_results": {"notes": ["The crystal is so anisotropic that its polycrystal's shear modulus, and what follows from that, is only a rough guide."]}, "run_times": {"this_property": ["r²SCAN relaxation in a fixed cell for the elastic constants, 2 runs (10 atoms, 5×5×5 k-mesh, 4 steps): 17 to 19 s each on 4 vCPUs (AMD EPYC)."]}}